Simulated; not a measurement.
{"subject": "Diffusion of one Ta adatom on bare β-Mo₂N(001)", "series": ["Adatoms on bare β-Mo₂N(001), in which the adatom changes", "Ta adatoms on bare faces of compounds and semiconductors, in which the substrate changes"], "substrate": "The cell has Mo₆₄N₃₂ and one adatom, in 12.01 × 12.01 Å at 90°, and is 21.9 Å high. The slab was cut from the bulk crystal, with 4 atomic layers. The lowest 2 are held at the bulk's places. The best arrangements from annealing with the learned potential PET-MAD-S were at most 0.01 eV lower in DFT. Its lattice constants are r²SCAN+rVV10's. In r²SCAN+rVV10 this slab is slightly lower with weak magnetic moments, which may be an artefact of the functional. The clean slab was relaxed in each semilocal method, also from one random shake, which found nothing lower by over 0.02 eV.", "method": {"rev-vdW-DF2": "Plane-wave PAW in the DFT code, with a cutoff of 510 eV (the middle of a smooth one), 3 × 3 k-points centred on Γ, Gaussian smearing of 0.15 eV extrapolated to zero, and a dipole correction. Sites and saddles were run without spin, unless a test of each found a lower magnetic state. Each site and saddle is converged to 0.03 eV/Å on DFT's own forces, and each saddle's DFT curvature along its path is negative or nearly zero, unless a doubt says otherwise. Forces had an SCF tolerance of 1e-6 eV an atom, which is looser than the default. Each energy had the default, and the program's search for lower electronic states. In a magnetic slab that search keeps the order of the slab's moments.", "r²SCAN+rVV10": "Converged in the same way in the same cell, with a cutoff of 510 eV. Its points began at rev-vdW-DF2's, and it had no search of its own for other sites or paths.", "RPBE": "Converged in the same way in the same cell, with a cutoff of 510 eV. Its points began at rev-vdW-DF2's, and it had no search of its own for other sites or paths.", "search": "The learned potential PET-MAD-S v1.6.0 and then PET-OMAD-S v1.0.0, corrected to this case's 36 rev-vdW-DF2 points, proposed the structures. From 9 unlike places it found 4 sites and traced 2 paths between sites. Exchange with the surface's atoms isn't covered. Every energy here is DFT's, but which sites a saddle joins, and the stability of each point in other directions, rest on that corrected potential.", "left_out": "The energies have no zero-point or thermal part, and no spin–orbit coupling. The cell is neutral, and the surface has no defects but those named."}, "known_errors": ["Against 87 measured barriers on flat faces, mostly of metals, r²SCAN+rVV10's median error is 26% (0.08 eV), more often too high than too low, which misses our mark of 20%. Between cases that share an adatom or a substrate and differ by over 0.1 eV, it has the right order in 169 of 186 pairs, with a mean error of 47% of the mean difference. The measurements have errors too, and those of different laboratories sometimes differ severalfold. Only 9 of them aren't on metals (Ge(001), Si(001), TiO2(110), graphene), and there the median error is 31% (0.09 eV), or 26% in PBEsol.", "Against 26 measured adsorption energies of metal atoms, nearly all on metals, r²SCAN+rVV10's median error is 26% (0.53 eV; always guessing the measured median gives 15%), and it binds too strongly in 21. That misses our mark of 10%.", "A harder search from other starts, begun on another potential, was made for 19 random cases of this sort (4 slower ones, on the less symmetric faces above all, had not ended, and may do worse). It changed 1 of 18 barriers by over 0.03 eV (+0.12 eV), and 3 more had a value in only one of the searches. Rearranged structures are only met by chance, and it met one over 0.1 eV below the usual search's lowest in 4 of those cases. In one its lowest site was 0.1 eV (3%) lower.", "Thicker or wider slabs of this sort weren't tried with an adatom."], "meanings": "An adsorption energy is from the clean slab and the free atom, and is negative where the atom binds. A barrier for hopping is the highest saddle on the lowest route that was found from the adatom's lowest site to a copy of it, less that site's energy. A structure counts as rearranged, and not as a site, if an atom of the slab has left its place, or if the adatom lies over 2 Å below where it would touch the slab from above (by covalent radii).", "doubts": ["Some of these results are doubtful; see the notes after them."], "energies_eV": {"barrier for hopping, in the easiest direction": {"rev-vdW-DF2": 0.991, "r²SCAN+rVV10": 1.001, "RPBE": 0.897}, "adsorption energy": {"rev-vdW-DF2": -6.474, "r²SCAN+rVV10": -6.281, "RPBE": -5.393}, "adsorption energy in the rearranged structure": {"rev-vdW-DF2": -7.171}}, "agreement_between_methods": ["The barrier for hopping spans 0.104 eV among these 3 methods, or 11% of their mean size.", "The adsorption energy spans 1.081 eV among these 3 methods, or 18% of their mean size.", "They agree on the sign of each energy that more than one of them gives."], "rates_per_second": {"about": "At 25, 100, 250 and 400 °C, for crossing one copy of that saddle from the site that its barrier counts from, by transition-state theory with no tunnelling or recrossing. Every method takes rev-vdW-DF2's prefactors, which treat the adatom alone, on a held slab, as a quantum harmonic oscillator. The prefactors haven't been checked against measurements, and an error of 0.1 eV in a barrier changes a rate 49-fold at 25 °C and 5.6-fold at 400 °C.", "hopping, in the easiest direction": {"prefactor": "2.4e12, 2.4e12, 2.4e12, 2.4e12 (from vibrations of 2.9, 3.2 and 3.8 THz at the site, and 3.1 and 4.7 THz across the saddle)", "rev-vdW-DF2": "4.3e-5, 9.9e-2, 6.8e2, 9.2e4", "r²SCAN+rVV10": "2.9e-5, 7.3e-2, 5.5e2, 7.7e4", "RPBE": "1.7e-3, 1.8e0, 5.5e3, 4.6e5", "fastest_over_slowest": "57, 25, 10, 6"}}, "routes_in_rev-vdW-DF2": {"barrier for hopping, in the easiest direction": "Routes of this height span the whole plane. On the corrected potential one of them has 2 moves, of 2.7 and 2.7 Å, and advances by (-3.0, -3.0) Å."}, "sites_and_saddles_in_rev-vdW-DF2": {"lowest site": {"nearest_neighbours_A": "2 Mo at 2.57, 2 Mo at 2.60", "height_over_the_clean_slab's_outermost_atom_A": 1.22, "most_displaced_atom_of_the_slab": "N, by 0.11 Å", "adatom's_Bader_charge_e": 0.27, "adatom's_Hirshfeld_moment_muB": 0.0, "change_in_the_work_function_eV": -0.18, "atoms_around_the_adatom_A": "Ta 0.00 0.00 0.00; Mo -1.50 1.49 -1.47; Mo 1.49 -1.50 -1.47; Mo 1.50 1.50 -1.50; Mo -1.50 -1.50 -1.50; Mo 0.00 0.00 -3.26; N 0.01 -3.10 -1.27; N 3.10 -0.01 -1.27; N -3.10 0.01 -1.27; N -0.01 3.10 -1.27; N 1.50 -1.50 -3.52; N -1.50 1.50 -3.52"}, "saddle of the hop": {"energy_over_the_lowest_site_eV": 0.991, "nearest_neighbours_A": "1 N at 2.33, 1 Mo at 2.36, 1 Mo at 2.50", "height_over_the_clean_slab's_outermost_atom_A": 1.47, "most_displaced_atom_of_the_slab": "N, by 0.15 Å", "adatom's_Bader_charge_e": 0.44, "adatom's_Hirshfeld_moment_muB": 0.0, "change_in_the_work_function_eV": -0.23, "adatom's_rough_share_of_the_motion_along_the_path": 0.88, "atoms_around_the_adatom_A": "Ta 0.00 0.00 0.00; N 1.85 -0.16 -1.41; Mo 0.30 1.42 -1.87; Mo 0.26 -1.77 -1.74; Mo -2.59 1.27 -1.73; Mo -2.62 -1.59 -1.79; N -1.22 2.95 -1.59; N -1.21 -3.24 -1.50; Mo -1.23 -0.23 -3.58; Mo 3.35 1.39 -1.74; Mo 1.82 -0.13 -3.62; Mo 3.31 -1.65 -1.82; N 0.33 -1.65 -3.78"}, "other site 1": {"energy_over_the_lowest_site_eV": 0.366, "nearest_neighbours_A": "1 N at 1.97, 1 Mo at 2.76, 1 Mo at 2.77, 2 Mo at 2.81", "height_over_the_clean_slab's_outermost_atom_A": 1.5, "most_displaced_atom_of_the_slab": "N, by 0.47 Å", "adatom's_Bader_charge_e": 0.45, "adatom's_Hirshfeld_moment_muB": 0.0, "change_in_the_work_function_eV": -0.35, "atoms_around_the_adatom_A": "Ta 0.00 0.00 0.00; N 0.01 -0.01 -1.97; Mo -1.48 1.48 -1.79; Mo 1.50 -1.50 -1.79; Mo -1.56 -1.57 -1.73; Mo 1.57 1.56 -1.73; Mo 0.01 0.00 -3.94"}, "other site 2": {"energy_over_the_lowest_site_eV": 0.368, "nearest_neighbours_A": "1 N at 1.97, 1 Mo at 2.46, 2 Mo at 2.85", "height_over_the_clean_slab's_outermost_atom_A": 1.53, "most_displaced_atom_of_the_slab": "N, by 0.36 Å", "adatom's_Bader_charge_e": 0.48, "adatom's_Hirshfeld_moment_muB": 0.0, "change_in_the_work_function_eV": -0.27, "atoms_around_the_adatom_A": "Ta 0.00 0.00 0.00; N 0.51 -0.51 -1.83; Mo -1.17 1.17 -1.82; Mo 1.89 1.22 -1.75; Mo -1.22 -1.89 -1.75; Mo 1.94 -1.94 -1.92; Mo 0.35 -0.35 -3.86; N -2.66 2.66 -1.59"}, "rearranged structure": {"energy_over_the_lowest_site_eV": -0.697, "nearest_neighbours_A": "1 N at 1.92, 1 Mo at 2.51, 1 Mo at 2.61, 1 Mo at 2.96", "height_over_the_clean_slab's_outermost_atom_A": 1.38, "most_displaced_atom_of_the_slab": "N, by 1.77 Å, with its neighbours 1 Ta at 1.92, 1 Mo at 2.00, 1 Mo at 2.02 Å", "adatom's_Bader_charge_e": 0.65, "adatom's_Hirshfeld_moment_muB": 0.0, "change_in_the_work_function_eV": -0.14, "atoms_around_the_adatom_A": "Ta 0.00 0.00 0.00; N 1.90 -0.12 -0.29; Mo -1.02 1.44 -1.78; Mo -1.11 -1.71 -1.63; Mo 2.07 1.42 -1.59; Mo 2.04 -1.52 -1.71; Mo 0.55 -0.11 -3.47; N -0.96 -1.57 -3.65; N -2.54 2.95 -1.42"}}, "clean_surface": {"work_function_eV": {"rev-vdW-DF2": 4.14, "r²SCAN+rVV10": 3.77, "RPBE": 3.64}, "top_layer's_d_band_centre_from_the_Fermi_level_eV": {"rev-vdW-DF2": {"Mo": -0.27}}, "largest_Hirshfeld_moment_of_an_atom_muB": {"rev-vdW-DF2": 0.0, "r²SCAN+rVV10": 0.51, "RPBE": 0.0}}, "free_atom": {"moment_muB": {"rev-vdW-DF2": 3.0, "r²SCAN+rVV10": 3.0, "RPBE": 3.0}}, "notes_on_the_results": {"doubts": ["The search met a structure in which the atom has gone beneath the surface, or displaced or reacted with its atoms, and which is 0.70 eV lower in rev-vdW-DF2. So any barriers are those of a metastable adatom, and the barrier to that structure, which wasn't calculated, may be lower.", "The clean slab is magnetic in r²SCAN+rVV10 (up to 0.51 μB on an atom), but not in rev-vdW-DF2 and RPBE. That magnetism may be an error of the functional, which its values then carry."]}, "run_times": ["r²SCAN+rVV10 relaxation of a clean slab (96 atoms): 3,805 s on 16 vCPUs (AMD EPYC).", "rev-vdW-DF2 relaxation of a clean slab, 2 runs (96 atoms): 217 to 707 s each on 16 vCPUs (AMD EPYC).", "search for sites and paths on the learned potential PET-MAD-S v1.6.0 (97 atoms): 541 s on 8 vCPUs (AMD EPYC).", "rev-vdW-DF2 single points that steer the search in the DFT code, 6 runs (97 atoms): 149 to 526 s each on 16 vCPUs (AMD EPYC, Intel Xeon).", "search for sites and paths on the learned potential PET-OMAD-S v1.0.0, corrected to the DFT points so far, 4 runs (97 atoms): 115 to 326 s each on 8 vCPUs (AMD EPYC).", "rev-vdW-DF2 points that settle a minimum, and its search for lower states, in the DFT code, 5 runs (97 atoms): 631 to 4,029 s each on 16 vCPUs (AMD EPYC, Intel Xeon).", "rev-vdW-DF2 points that settle a saddle, and its search for lower states, in the DFT code (97 atoms): 952 s on 16 vCPUs (Intel Xeon 6975P-C).", "rev-vdW-DF2 single point of a clean slab, with the search for lower states, in the DFT code (96 atoms): 525 s on 16 vCPUs (AMD EPYC).", "rev-vdW-DF2 states of a free atom in the DFT code (1 atoms): 44 s on 8 vCPUs (AMD EPYC).", "rev-vdW-DF2 single points for the adatom's vibrations in the DFT code, 2 runs (97 atoms): 523 to 633 s each on 16 vCPUs (Intel Xeon).", "r²SCAN+rVV10 single point of a clean slab, with the search for lower states, in the DFT code (96 atoms): 1,159 s on 16 vCPUs (AMD EPYC).", "r²SCAN+rVV10 states of a free atom in the DFT code (1 atoms): 64 s on 8 vCPUs (AMD EPYC).", "r²SCAN+rVV10 points that settle a minimum, and its search for lower states, in the DFT code (97 atoms): 2,048 s on 32 vCPUs (Intel Xeon).", "r²SCAN+rVV10 points that settle a saddle, and its search for lower states, in the DFT code (97 atoms): 1,867 s on 32 vCPUs (Intel Xeon).", "RPBE relaxation of a clean slab, 2 runs (96 atoms): 234 to 774 s each on 16 vCPUs (AMD EPYC).", "RPBE single point of a clean slab, with the search for lower states, in the DFT code (96 atoms): 645 s on 16 vCPUs (AMD EPYC).", "RPBE states of a free atom in the DFT code (1 atoms): 22 s on 8 vCPUs (AMD EPYC).", "RPBE points that settle a minimum, and its search for lower states, in the DFT code (97 atoms): 1,393 s on 16 vCPUs (Intel Xeon).", "RPBE points that settle a saddle, and its search for lower states, in the DFT code (97 atoms): 2,055 s on 16 vCPUs (Intel Xeon)."]}